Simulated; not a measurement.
{"formula": "BaIn2UBr8", "space_group": "P2/m", "property": "effective masses", "method": {"name": "r²SCAN+U without spin–orbit coupling or phonons, as the bare bands' conductivity masses, averaged over each edge's carriers at 300 K", "program": "The DFT code and BoltzTraP2 26.3.1", "known_error": "We have no test on magnets or on bands as narrow as its electrons', whose masses depend strongly on the functional and the U, and whose real carriers often hop as small polarons."}, "notes": ["A carrier's mass is the harmonic mean over directions.", "The distance to the next band is the least at one k-point, among the states within 0.1 eV of the edge.", "A density-of-states mass is that of one band with both spins which would hold as many carriers.", "The moments are held in their order, which a real crystal may have lost at 300 K. Another order, even of nearly the same energy, can halve or double a heavy mass.", "Values are capped at 50 mₑ. A heavier mass is only rough, and the interpolation's noise can make it far too light.", "These masses can depend strongly on the U, and with the same U two codes differed by a quarter in one of our tests. Real carriers in such a crystal may hop as small polarons, which are left out.", "In reality an actinide's 5f bands are much changed by spin–orbit coupling and by correlation, which are left out, so the figures for any edge that is made of them are only a rough guide.", "Coordinates of k are in the reciprocal axes of the conventional cell.", "The remaining notes are on the crystal's structure and ground state.", "The ground state's moments on uranium are the spins alone, without the orbital moments that spin–orbit coupling brings. The real moments on uranium, and their order, may be quite different, or they may vanish.", "In our tests on UO₂, CeO₂ and CeF₃, the gap in r²SCAN+U was about 1 to 3 eV too narrow (against the measured gaps in Chen and Kaltsoyannis, J. Phys. Chem. C 126, 11426, 2022; Lukens et al., Chemical Science, 2023; and Itoh et al., Journal of Luminescence, 2009).", "r²SCAN+U can choose the wrong magnetic order, or give one to a crystal that really has none."], "caution": "Some of these results are doubtful; see the notes after them.", "structure": {"cell": {"a": 7.703, "b": 9.347, "c": 6.856, "beta": 94.26}, "sites": [["Ba", "1a", 0, 0, 0], ["In", "2l", 0.5, 0.2452, 0.5], ["U", "1b", 0, 0.5, 0], ["Br", "2m", 0.2498, 0, 0.3948], ["Br", "2n", 0.1907, 0.5, 0.3503], ["Br", "4o", 0.2245, 0.2809, 0.8784]], "relaxed_in": "r²SCAN+U (U = 1 eV on uranium)", "starting_structure": "a calculated one from the Alexandria database"}, "values": {"electron_mass_mₑ": 21, "electron_masses_by_direction_mₑ": {"at 6° from a": 9.0, "at 6° from the normal to the ab plane": 34, "along b": "over 50"}, "electron_density_of_states_mass_mₑ": 9.0, "effective_density_of_conduction_states_at_300_K_per_cm3": 6.8e+20, "conduction_bottom_at": "zone-boundary point k = (0.5, 0, −0.5)", "distance_to_the_next_conduction_band_of_its_spin_eV": 0.03, "distance_to_the_conduction_bottom_of_the_other_spin_eV": 1.06, "hole_mass_mₑ": 2.9, "hole_masses_by_direction_mₑ": {"along [10−1]": 1.5, "at 7° from [101]": 3.5, "along b": 10}, "hole_density_of_states_mass_mₑ": 1.8, "effective_density_of_valence_states_at_300_K_per_cm3": 6.1e+19, "valence_top_at": "zone-boundary point k = (0.5, 0.5, 0)", "distance_to_the_next_valence_band_of_its_spin_eV": 0.18, "distance_to_the_valence_top_of_the_other_spin_eV": 0.05}, "ground_state": {"method": "r²SCAN+U", "program": "dft", "energy_above_hull_meV_per_atom": 93, "magnetic_order": "ferromagnetic", "kind_of_order_is_decided_in_this_method": false}, "notes_on_the_results": {"notes": ["The conduction band comes within 0.02 eV of its bottom at the zone-boundary point k = (0.5, 0.5, 0) too.", "Electrons, whose edge lies at the zone-boundary point k = (0.5, 0, −0.5): 9.00 mₑ at 6° from a, 34.1 at 6° from the normal to the ab plane and 240 along b, with a harmonic mean of 20.7. Their band comes within 0.02 eV of that edge at the zone-boundary point k = (0.5, 0.5, 0), where the gap counts as direct. Their density-of-states mass, that of one band with both spins which would hold as many carriers as all their valleys do, is 8.98 mₑ. At the edge's own wavevector, the next band of its spin lies 0.19 eV higher. Among the states within 0.1 eV of the edge, that vertical distance falls to about 0.03 eV. The other spin's edge lies about 1.06 eV higher.", "HSE06 puts the conduction bottom at zone-boundary point k = (0.5, 0.5, 0), so the electrons' masses may differ from these.", "The gap of these bands, 1.15 eV, is well under HSE06's, 2.15, so their edges may be other states than the real ones, or have other shapes.", "The remaining notes are on the crystal's structure and ground state.", "The magnetic order is undecided, since the lowest states are too close to rank with confidence."]}, "run_times": {"this_property": ["r²SCAN+U single point with band energies, 6 runs (12 atoms, 90 k-points, spin-polarised): from 50 s (bands at 40 k-points) to 2.0 min (bands at 320 k-points) on 16 vCPUs (Intel Xeon), summing to 8.8 min.", "BoltzTraP2, band interpolation and Boltzmann transport (12 atoms, 7 bands, 335 irreducible k-points): 3 s on 4 vCPUs (Intel Xeon).", "Together these used 2.3 vCPU-hours."]}}